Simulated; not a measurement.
{"series": "on Si(100)-(2×1), with one OH and one H on each dimer, and every OH on the same side of the row: MCl₄ binds at O–H and loses Cl as HCl", "what_changes": "the central atom M", "about": "These values are gathered from the members' own records, and the series may have further members that aren't given here. A pair of members is compared in the methods that have both. The methods disagree on it if two put it in opposite orders, each by more than any stated margin, and it's otherwise too close to tell if one is within that margin. Signs are counted likewise. A percentage is null where the mean size is within the margin. Agreement between methods doesn't show that they're right.", "quantities": [{"quantity": "the barrier from the lowest earlier minimum on the surface to the saddle, in eV", "methods_and_checks": [{"for": ["Si"], "about": "Plane-wave PAW DFT on slabs in VASP 6.6.1, with no zero-point terms. A learned potential proposed the structures, r²SCAN+rVV10 converged them, and any other method is a single point on those. This sort of step missed our check against measurements. Against 4 measured apparent activation energies, of silanes with silica's OH and of water with Al–CH₃, with zero-point terms added, r²SCAN+rVV10 was off by 0.27 eV on average (31% of their mean size), and too low in 2. On the same structures the error was 0.26 eV (30%) in HSE06-D3(BJ), 0.28 eV (33%) in rev-vdW-DF2, 0.48 eV (56%) in RPBE. Of 5 differences over 0.3 eV between those cases, r²SCAN+rVV10 had the right sign in 3, and was off by 0.45 eV (55%) on average. One reference was measured in supercritical CO₂, and one is our slope through two measured rates. No barrier of a metal precursor, or on a nitride, was checked. As a rough test of energies, one molecule's ligand exchanges in r²SCAN+rVV10 released this share of a whole cycle's measured heat, which includes the film's condensation: 72% for Al₂O₃. These checks, and any counts of repeated searches, are from calculations in our DFT code, another code. On our DFT code's structures for 81 cases, VASP's barriers and energies differed from that code's by a mean 0.016 eV in r²SCAN+rVV10 (1.4% of their mean size), by 0.009 eV or less in HSE06-D3(BJ) and RPBE (under 1%), and by 0.031 eV in rev-vdW-DF2 (3%). In the 38 quickest of 64 cases that were repeated whole, r²SCAN+rVV10's values differed by a median 0.013 eV (1%). But three of those searches ended with another path or site, and had values up to fourfold, or 1.5 eV, apart. RPBE has no dispersion term, so can put a state that dispersion binds, as it does a large adsorbed molecule, far too high. The methods' agreement is therefore also counted without it. A value “on a cluster” is a hybrid's on the slab, corrected to the named method on a cluster that is cut from it, and so isn't independent of that hybrid's."}, {"for": ["Zr"], "about": "Plane-wave PAW DFT on slabs in VASP 6.6.1, with no zero-point terms. A learned potential proposed the structures, r²SCAN+rVV10 converged them, and any other method is a single point on those. This sort of step missed our check against measurements. Against 4 measured apparent activation energies, of silanes with silica's OH and of water with Al–CH₃, with zero-point terms added, r²SCAN+rVV10 was off by 0.27 eV on average (31% of their mean size), and too low in 2. On the same structures the error was 0.26 eV (30%) in HSE06-D3(BJ), 0.28 eV (33%) in rev-vdW-DF2, 0.48 eV (56%) in RPBE. Of 5 differences over 0.3 eV between those cases, r²SCAN+rVV10 had the right sign in 3, and was off by 0.45 eV (55%) on average. One reference was measured in supercritical CO₂, and one is our slope through two measured rates. No barrier of a metal precursor, or on a nitride, was checked. As a rough test of energies, one molecule's ligand exchanges in r²SCAN+rVV10 released this share of a whole cycle's measured heat, which includes the film's condensation: 72% for Al₂O₃. These checks, and any counts of repeated searches, are from calculations in our DFT code, another code. On our DFT code's structures for 81 cases, VASP's barriers and energies differed from that code's by a mean 0.016 eV in r²SCAN+rVV10 (1.4% of their mean size), by 0.009 eV or less in HSE06-D3(BJ) and RPBE (under 1%), and by 0.031 eV in rev-vdW-DF2 (3%). In the 38 quickest of 64 cases that were repeated whole, r²SCAN+rVV10's values differed by a median 0.013 eV (1%). But three of those searches ended with another path or site, and had values up to fourfold, or 1.5 eV, apart. RPBE has no dispersion term, so can put a state that dispersion binds, as it does a large adsorbed molecule, far too high. The methods' agreement is therefore also counted without it."}], "members": [{"member": "Si", "r²SCAN+rVV10": 0.57, "CCSD(T) on a cluster": 0.64, "HSE06-D3(BJ)": 0.56, "rev-vdW-DF2": 0.51, "RPBE": 1.08, "ωB97M-V on a cluster": 0.58}, {"member": "Zr", "r²SCAN+rVV10": 0.68, "HSE06-D3(BJ)": 0.71, "rev-vdW-DF2": 0.61, "RPBE": 0.54}], "agreement": {"margin": 0.03, "all methods but CCSD(T) on a cluster and RPBE and ωB97M-V on a cluster": {"on_each_member's_sign": {"agree": 2, "disagree": 0}, "on_each_pair's_order": {"agree": 1, "disagree": 0}}, "all methods": {"on_each_member's_sign": {"agree": 2, "disagree": 0}, "on_each_pair's_order": {"agree": 0, "disagree": 1}}, "HSE06-D3(BJ) against r²SCAN+rVV10": {"on_each_member's_sign": {"agree": 2, "disagree": 0}, "on_each_pair's_order": {"agree": 1, "disagree": 0}, "mean_difference": 0.01, "mean_absolute_difference_as_percent_of_the_mean_size": 3.2, "mean_absolute_difference_in_changes_between_members_as_percent_of_their_mean_size": 36.4}, "rev-vdW-DF2 against r²SCAN+rVV10": {"on_each_member's_sign": {"agree": 2, "disagree": 0}, "on_each_pair's_order": {"agree": 1, "disagree": 0}, "mean_difference": -0.065, "mean_absolute_difference_as_percent_of_the_mean_size": 10.4, "mean_absolute_difference_in_changes_between_members_as_percent_of_their_mean_size": 9.1}, "RPBE against r²SCAN+rVV10": {"on_each_member's_sign": {"agree": 2, "disagree": 0}, "on_each_pair's_order": {"agree": 0, "disagree": 1}, "mean_difference": 0.185, "mean_absolute_difference_as_percent_of_the_mean_size": 52.0, "mean_absolute_difference_in_changes_between_members_as_percent_of_their_mean_size": 590.9}}}, {"quantity": "the largest rise on the whole way from the reactants to the products, any desorption included, in eV", "methods_and_checks": [{"for": ["Si"], "about": "Plane-wave PAW DFT on slabs in VASP 6.6.1, with no zero-point terms. A learned potential proposed the structures, r²SCAN+rVV10 converged them, and any other method is a single point on those. This sort of step missed our check against measurements. Against 4 measured apparent activation energies, of silanes with silica's OH and of water with Al–CH₃, with zero-point terms added, r²SCAN+rVV10 was off by 0.27 eV on average (31% of their mean size), and too low in 2. On the same structures the error was 0.26 eV (30%) in HSE06-D3(BJ), 0.28 eV (33%) in rev-vdW-DF2, 0.48 eV (56%) in RPBE. Of 5 differences over 0.3 eV between those cases, r²SCAN+rVV10 had the right sign in 3, and was off by 0.45 eV (55%) on average. One reference was measured in supercritical CO₂, and one is our slope through two measured rates. No barrier of a metal precursor, or on a nitride, was checked. As a rough test of energies, one molecule's ligand exchanges in r²SCAN+rVV10 released this share of a whole cycle's measured heat, which includes the film's condensation: 72% for Al₂O₃. These checks, and any counts of repeated searches, are from calculations in our DFT code, another code. On our DFT code's structures for 81 cases, VASP's barriers and energies differed from that code's by a mean 0.016 eV in r²SCAN+rVV10 (1.4% of their mean size), by 0.009 eV or less in HSE06-D3(BJ) and RPBE (under 1%), and by 0.031 eV in rev-vdW-DF2 (3%). In the 38 quickest of 64 cases that were repeated whole, r²SCAN+rVV10's values differed by a median 0.013 eV (1%). But three of those searches ended with another path or site, and had values up to fourfold, or 1.5 eV, apart. RPBE has no dispersion term, so can put a state that dispersion binds, as it does a large adsorbed molecule, far too high. The methods' agreement is therefore also counted without it. A value “on a cluster” is a hybrid's on the slab, corrected to the named method on a cluster that is cut from it, and so isn't independent of that hybrid's."}, {"for": ["Zr"], "about": "Plane-wave PAW DFT on slabs in VASP 6.6.1, with no zero-point terms. A learned potential proposed the structures, r²SCAN+rVV10 converged them, and any other method is a single point on those. This sort of step missed our check against measurements. Against 4 measured apparent activation energies, of silanes with silica's OH and of water with Al–CH₃, with zero-point terms added, r²SCAN+rVV10 was off by 0.27 eV on average (31% of their mean size), and too low in 2. On the same structures the error was 0.26 eV (30%) in HSE06-D3(BJ), 0.28 eV (33%) in rev-vdW-DF2, 0.48 eV (56%) in RPBE. Of 5 differences over 0.3 eV between those cases, r²SCAN+rVV10 had the right sign in 3, and was off by 0.45 eV (55%) on average. One reference was measured in supercritical CO₂, and one is our slope through two measured rates. No barrier of a metal precursor, or on a nitride, was checked. As a rough test of energies, one molecule's ligand exchanges in r²SCAN+rVV10 released this share of a whole cycle's measured heat, which includes the film's condensation: 72% for Al₂O₃. These checks, and any counts of repeated searches, are from calculations in our DFT code, another code. On our DFT code's structures for 81 cases, VASP's barriers and energies differed from that code's by a mean 0.016 eV in r²SCAN+rVV10 (1.4% of their mean size), by 0.009 eV or less in HSE06-D3(BJ) and RPBE (under 1%), and by 0.031 eV in rev-vdW-DF2 (3%). In the 38 quickest of 64 cases that were repeated whole, r²SCAN+rVV10's values differed by a median 0.013 eV (1%). But three of those searches ended with another path or site, and had values up to fourfold, or 1.5 eV, apart. RPBE has no dispersion term, so can put a state that dispersion binds, as it does a large adsorbed molecule, far too high. The methods' agreement is therefore also counted without it."}], "members": [{"member": "Si", "r²SCAN+rVV10": 0.57, "CCSD(T) on a cluster": 0.64, "HSE06-D3(BJ)": 0.56, "rev-vdW-DF2": 0.51, "RPBE": 1.32, "ωB97M-V on a cluster": 0.58}, {"member": "Zr", "r²SCAN+rVV10": 0.77, "HSE06-D3(BJ)": 0.72, "rev-vdW-DF2": 0.65, "RPBE": 0.74}], "agreement": {"margin": 0.03, "all methods but CCSD(T) on a cluster and RPBE and ωB97M-V on a cluster": {"on_each_member's_sign": {"agree": 2, "disagree": 0}, "on_each_pair's_order": {"agree": 1, "disagree": 0}}, "all methods": {"on_each_member's_sign": {"agree": 2, "disagree": 0}, "on_each_pair's_order": {"agree": 0, "disagree": 1}}, "HSE06-D3(BJ) against r²SCAN+rVV10": {"on_each_member's_sign": {"agree": 2, "disagree": 0}, "on_each_pair's_order": {"agree": 1, "disagree": 0}, "mean_difference": -0.03, "mean_absolute_difference_as_percent_of_the_mean_size": 4.5, "mean_absolute_difference_in_changes_between_members_as_percent_of_their_mean_size": 20.0}, "rev-vdW-DF2 against r²SCAN+rVV10": {"on_each_member's_sign": {"agree": 2, "disagree": 0}, "on_each_pair's_order": {"agree": 1, "disagree": 0}, "mean_difference": -0.09, "mean_absolute_difference_as_percent_of_the_mean_size": 13.4, "mean_absolute_difference_in_changes_between_members_as_percent_of_their_mean_size": 30.0}, "RPBE against r²SCAN+rVV10": {"on_each_member's_sign": {"agree": 2, "disagree": 0}, "on_each_pair's_order": {"agree": 0, "disagree": 1}, "mean_difference": 0.36, "mean_absolute_difference_as_percent_of_the_mean_size": 58.2, "mean_absolute_difference_in_changes_between_members_as_percent_of_their_mean_size": 390.0}}}, {"quantity": "the saddle's energy from the gas, in eV", "methods_and_checks": [{"for": ["Si"], "about": "Plane-wave PAW DFT on slabs in VASP 6.6.1, with no zero-point terms. A learned potential proposed the structures, r²SCAN+rVV10 converged them, and any other method is a single point on those. This sort of step missed our check against measurements. Against 4 measured apparent activation energies, of silanes with silica's OH and of water with Al–CH₃, with zero-point terms added, r²SCAN+rVV10 was off by 0.27 eV on average (31% of their mean size), and too low in 2. On the same structures the error was 0.26 eV (30%) in HSE06-D3(BJ), 0.28 eV (33%) in rev-vdW-DF2, 0.48 eV (56%) in RPBE. Of 5 differences over 0.3 eV between those cases, r²SCAN+rVV10 had the right sign in 3, and was off by 0.45 eV (55%) on average. One reference was measured in supercritical CO₂, and one is our slope through two measured rates. No barrier of a metal precursor, or on a nitride, was checked. As a rough test of energies, one molecule's ligand exchanges in r²SCAN+rVV10 released this share of a whole cycle's measured heat, which includes the film's condensation: 72% for Al₂O₃. These checks, and any counts of repeated searches, are from calculations in our DFT code, another code. On our DFT code's structures for 81 cases, VASP's barriers and energies differed from that code's by a mean 0.016 eV in r²SCAN+rVV10 (1.4% of their mean size), by 0.009 eV or less in HSE06-D3(BJ) and RPBE (under 1%), and by 0.031 eV in rev-vdW-DF2 (3%). In the 38 quickest of 64 cases that were repeated whole, r²SCAN+rVV10's values differed by a median 0.013 eV (1%). But three of those searches ended with another path or site, and had values up to fourfold, or 1.5 eV, apart. RPBE has no dispersion term, so can put a state that dispersion binds, as it does a large adsorbed molecule, far too high. The methods' agreement is therefore also counted without it. A value “on a cluster” is a hybrid's on the slab, corrected to the named method on a cluster that is cut from it, and so isn't independent of that hybrid's."}, {"for": ["Zr"], "about": "Plane-wave PAW DFT on slabs in VASP 6.6.1, with no zero-point terms. A learned potential proposed the structures, r²SCAN+rVV10 converged them, and any other method is a single point on those. This sort of step missed our check against measurements. Against 4 measured apparent activation energies, of silanes with silica's OH and of water with Al–CH₃, with zero-point terms added, r²SCAN+rVV10 was off by 0.27 eV on average (31% of their mean size), and too low in 2. On the same structures the error was 0.26 eV (30%) in HSE06-D3(BJ), 0.28 eV (33%) in rev-vdW-DF2, 0.48 eV (56%) in RPBE. Of 5 differences over 0.3 eV between those cases, r²SCAN+rVV10 had the right sign in 3, and was off by 0.45 eV (55%) on average. One reference was measured in supercritical CO₂, and one is our slope through two measured rates. No barrier of a metal precursor, or on a nitride, was checked. As a rough test of energies, one molecule's ligand exchanges in r²SCAN+rVV10 released this share of a whole cycle's measured heat, which includes the film's condensation: 72% for Al₂O₃. These checks, and any counts of repeated searches, are from calculations in our DFT code, another code. On our DFT code's structures for 81 cases, VASP's barriers and energies differed from that code's by a mean 0.016 eV in r²SCAN+rVV10 (1.4% of their mean size), by 0.009 eV or less in HSE06-D3(BJ) and RPBE (under 1%), and by 0.031 eV in rev-vdW-DF2 (3%). In the 38 quickest of 64 cases that were repeated whole, r²SCAN+rVV10's values differed by a median 0.013 eV (1%). But three of those searches ended with another path or site, and had values up to fourfold, or 1.5 eV, apart. RPBE has no dispersion term, so can put a state that dispersion binds, as it does a large adsorbed molecule, far too high. The methods' agreement is therefore also counted without it."}], "members": [{"member": "Si", "r²SCAN+rVV10": 0.2, "CCSD(T) on a cluster": 0.23, "HSE06-D3(BJ)": 0.13, "rev-vdW-DF2": 0.15, "RPBE": 1.32, "ωB97M-V on a cluster": 0.16}, {"member": "Zr", "r²SCAN+rVV10": -0.59, "HSE06-D3(BJ)": -0.66, "rev-vdW-DF2": -0.52, "RPBE": 0.74}], "agreement": {"margin": 0.03, "all methods but CCSD(T) on a cluster and RPBE and ωB97M-V on a cluster": {"on_each_member's_sign": {"agree": 2, "disagree": 0}, "on_each_pair's_order": {"agree": 1, "disagree": 0}}, "all methods": {"on_each_member's_sign": {"agree": 1, "disagree": 1}, "on_each_pair's_order": {"agree": 1, "disagree": 0}}, "HSE06-D3(BJ) against r²SCAN+rVV10": {"on_each_member's_sign": {"agree": 2, "disagree": 0}, "on_each_pair's_order": {"agree": 1, "disagree": 0}, "mean_difference": -0.07, "mean_absolute_difference_as_percent_of_the_mean_size": 17.7, "mean_absolute_difference_in_changes_between_members_as_percent_of_their_mean_size": 0.0}, "rev-vdW-DF2 against r²SCAN+rVV10": {"on_each_member's_sign": {"agree": 2, "disagree": 0}, "on_each_pair's_order": {"agree": 1, "disagree": 0}, "mean_difference": 0.01, "mean_absolute_difference_as_percent_of_the_mean_size": 15.2, "mean_absolute_difference_in_changes_between_members_as_percent_of_their_mean_size": 15.2}, "RPBE against r²SCAN+rVV10": {"on_each_member's_sign": {"agree": 1, "disagree": 1}, "on_each_pair's_order": {"agree": 1, "disagree": 0}, "mean_difference": 1.23, "mean_absolute_difference_as_percent_of_the_mean_size": 310.1, "mean_absolute_difference_in_changes_between_members_as_percent_of_their_mean_size": 26.6}}}, {"quantity": "the adsorption energy, in eV", "methods_and_checks": [{"for": ["Si"], "about": "Plane-wave PAW DFT on slabs in VASP 6.6.1, with no zero-point terms. A learned potential proposed the structures, r²SCAN+rVV10 converged them, and any other method is a single point on those. This sort of step missed our check against measurements. Against 4 measured apparent activation energies, of silanes with silica's OH and of water with Al–CH₃, with zero-point terms added, r²SCAN+rVV10 was off by 0.27 eV on average (31% of their mean size), and too low in 2. On the same structures the error was 0.26 eV (30%) in HSE06-D3(BJ), 0.28 eV (33%) in rev-vdW-DF2, 0.48 eV (56%) in RPBE. Of 5 differences over 0.3 eV between those cases, r²SCAN+rVV10 had the right sign in 3, and was off by 0.45 eV (55%) on average. One reference was measured in supercritical CO₂, and one is our slope through two measured rates. No barrier of a metal precursor, or on a nitride, was checked. As a rough test of energies, one molecule's ligand exchanges in r²SCAN+rVV10 released this share of a whole cycle's measured heat, which includes the film's condensation: 72% for Al₂O₃. These checks, and any counts of repeated searches, are from calculations in our DFT code, another code. On our DFT code's structures for 81 cases, VASP's barriers and energies differed from that code's by a mean 0.016 eV in r²SCAN+rVV10 (1.4% of their mean size), by 0.009 eV or less in HSE06-D3(BJ) and RPBE (under 1%), and by 0.031 eV in rev-vdW-DF2 (3%). In the 38 quickest of 64 cases that were repeated whole, r²SCAN+rVV10's values differed by a median 0.013 eV (1%). But three of those searches ended with another path or site, and had values up to fourfold, or 1.5 eV, apart. RPBE has no dispersion term, so can put a state that dispersion binds, as it does a large adsorbed molecule, far too high. The methods' agreement is therefore also counted without it. A value “on a cluster” is a hybrid's on the slab, corrected to the named method on a cluster that is cut from it, and so isn't independent of that hybrid's."}, {"for": ["Zr"], "about": "Plane-wave PAW DFT on slabs in VASP 6.6.1, with no zero-point terms. A learned potential proposed the structures, r²SCAN+rVV10 converged them, and any other method is a single point on those. This sort of step missed our check against measurements. Against 4 measured apparent activation energies, of silanes with silica's OH and of water with Al–CH₃, with zero-point terms added, r²SCAN+rVV10 was off by 0.27 eV on average (31% of their mean size), and too low in 2. On the same structures the error was 0.26 eV (30%) in HSE06-D3(BJ), 0.28 eV (33%) in rev-vdW-DF2, 0.48 eV (56%) in RPBE. Of 5 differences over 0.3 eV between those cases, r²SCAN+rVV10 had the right sign in 3, and was off by 0.45 eV (55%) on average. One reference was measured in supercritical CO₂, and one is our slope through two measured rates. No barrier of a metal precursor, or on a nitride, was checked. As a rough test of energies, one molecule's ligand exchanges in r²SCAN+rVV10 released this share of a whole cycle's measured heat, which includes the film's condensation: 72% for Al₂O₃. These checks, and any counts of repeated searches, are from calculations in our DFT code, another code. On our DFT code's structures for 81 cases, VASP's barriers and energies differed from that code's by a mean 0.016 eV in r²SCAN+rVV10 (1.4% of their mean size), by 0.009 eV or less in HSE06-D3(BJ) and RPBE (under 1%), and by 0.031 eV in rev-vdW-DF2 (3%). In the 38 quickest of 64 cases that were repeated whole, r²SCAN+rVV10's values differed by a median 0.013 eV (1%). But three of those searches ended with another path or site, and had values up to fourfold, or 1.5 eV, apart. RPBE has no dispersion term, so can put a state that dispersion binds, as it does a large adsorbed molecule, far too high. The methods' agreement is therefore also counted without it."}], "members": [{"member": "Si", "r²SCAN+rVV10": -0.37, "CCSD(T) on a cluster": -0.41, "HSE06-D3(BJ)": -0.42, "rev-vdW-DF2": -0.36, "RPBE": 0.25, "ωB97M-V on a cluster": -0.43}, {"member": "Zr", "r²SCAN+rVV10": -1.26, "HSE06-D3(BJ)": -1.37, "rev-vdW-DF2": -1.13, "RPBE": 0.2}], "agreement": {"margin": 0.03, "all methods but CCSD(T) on a cluster and RPBE and ωB97M-V on a cluster": {"on_each_member's_sign": {"agree": 2, "disagree": 0}, "on_each_pair's_order": {"agree": 1, "disagree": 0}}, "all methods": {"on_each_member's_sign": {"agree": 0, "disagree": 2}, "on_each_pair's_order": {"agree": 1, "disagree": 0}}, "HSE06-D3(BJ) against r²SCAN+rVV10": {"on_each_member's_sign": {"agree": 2, "disagree": 0}, "on_each_pair's_order": {"agree": 1, "disagree": 0}, "mean_difference": -0.08, "mean_absolute_difference_as_percent_of_the_mean_size": 9.8, "mean_absolute_difference_in_changes_between_members_as_percent_of_their_mean_size": 6.7}, "rev-vdW-DF2 against r²SCAN+rVV10": {"on_each_member's_sign": {"agree": 2, "disagree": 0}, "on_each_pair's_order": {"agree": 1, "disagree": 0}, "mean_difference": 0.07, "mean_absolute_difference_as_percent_of_the_mean_size": 8.6, "mean_absolute_difference_in_changes_between_members_as_percent_of_their_mean_size": 13.5}, "RPBE against r²SCAN+rVV10": {"on_each_member's_sign": {"agree": 0, "disagree": 2}, "on_each_pair's_order": {"agree": 1, "disagree": 0}, "mean_difference": 1.04, "mean_absolute_difference_as_percent_of_the_mean_size": 127.6, "mean_absolute_difference_in_changes_between_members_as_percent_of_their_mean_size": 94.4}}}, {"quantity": "the reaction energy, in eV", "methods_and_checks": [{"for": ["Si"], "about": "Plane-wave PAW DFT on slabs in VASP 6.6.1, with no zero-point terms. A learned potential proposed the structures, r²SCAN+rVV10 converged them, and any other method is a single point on those. This sort of step missed our check against measurements. Against 4 measured apparent activation energies, of silanes with silica's OH and of water with Al–CH₃, with zero-point terms added, r²SCAN+rVV10 was off by 0.27 eV on average (31% of their mean size), and too low in 2. On the same structures the error was 0.26 eV (30%) in HSE06-D3(BJ), 0.28 eV (33%) in rev-vdW-DF2, 0.48 eV (56%) in RPBE. Of 5 differences over 0.3 eV between those cases, r²SCAN+rVV10 had the right sign in 3, and was off by 0.45 eV (55%) on average. One reference was measured in supercritical CO₂, and one is our slope through two measured rates. No barrier of a metal precursor, or on a nitride, was checked. As a rough test of energies, one molecule's ligand exchanges in r²SCAN+rVV10 released this share of a whole cycle's measured heat, which includes the film's condensation: 72% for Al₂O₃. These checks, and any counts of repeated searches, are from calculations in our DFT code, another code. On our DFT code's structures for 81 cases, VASP's barriers and energies differed from that code's by a mean 0.016 eV in r²SCAN+rVV10 (1.4% of their mean size), by 0.009 eV or less in HSE06-D3(BJ) and RPBE (under 1%), and by 0.031 eV in rev-vdW-DF2 (3%). In the 38 quickest of 64 cases that were repeated whole, r²SCAN+rVV10's values differed by a median 0.013 eV (1%). But three of those searches ended with another path or site, and had values up to fourfold, or 1.5 eV, apart. RPBE has no dispersion term, so can put a state that dispersion binds, as it does a large adsorbed molecule, far too high. The methods' agreement is therefore also counted without it. A value “on a cluster” is a hybrid's on the slab, corrected to the named method on a cluster that is cut from it, and so isn't independent of that hybrid's."}, {"for": ["Zr"], "about": "Plane-wave PAW DFT on slabs in VASP 6.6.1, with no zero-point terms. A learned potential proposed the structures, r²SCAN+rVV10 converged them, and any other method is a single point on those. This sort of step missed our check against measurements. Against 4 measured apparent activation energies, of silanes with silica's OH and of water with Al–CH₃, with zero-point terms added, r²SCAN+rVV10 was off by 0.27 eV on average (31% of their mean size), and too low in 2. On the same structures the error was 0.26 eV (30%) in HSE06-D3(BJ), 0.28 eV (33%) in rev-vdW-DF2, 0.48 eV (56%) in RPBE. Of 5 differences over 0.3 eV between those cases, r²SCAN+rVV10 had the right sign in 3, and was off by 0.45 eV (55%) on average. One reference was measured in supercritical CO₂, and one is our slope through two measured rates. No barrier of a metal precursor, or on a nitride, was checked. As a rough test of energies, one molecule's ligand exchanges in r²SCAN+rVV10 released this share of a whole cycle's measured heat, which includes the film's condensation: 72% for Al₂O₃. These checks, and any counts of repeated searches, are from calculations in our DFT code, another code. On our DFT code's structures for 81 cases, VASP's barriers and energies differed from that code's by a mean 0.016 eV in r²SCAN+rVV10 (1.4% of their mean size), by 0.009 eV or less in HSE06-D3(BJ) and RPBE (under 1%), and by 0.031 eV in rev-vdW-DF2 (3%). In the 38 quickest of 64 cases that were repeated whole, r²SCAN+rVV10's values differed by a median 0.013 eV (1%). But three of those searches ended with another path or site, and had values up to fourfold, or 1.5 eV, apart. RPBE has no dispersion term, so can put a state that dispersion binds, as it does a large adsorbed molecule, far too high. The methods' agreement is therefore also counted without it."}], "members": [{"member": "Si", "r²SCAN+rVV10": -0.56, "CCSD(T) on a cluster": -0.74, "HSE06-D3(BJ)": -0.64, "rev-vdW-DF2": -0.52, "RPBE": 0.05, "ωB97M-V on a cluster": -0.69}, {"member": "Zr", "r²SCAN+rVV10": -0.5, "HSE06-D3(BJ)": -0.65, "rev-vdW-DF2": -0.48, "RPBE": 0.15}], "agreement": {"margin": 0.03, "all methods but CCSD(T) on a cluster and RPBE and ωB97M-V on a cluster": {"on_each_member's_sign": {"agree": 2, "disagree": 0}, "on_each_pair's_order": {"agree": 0, "disagree": 0, "too_close_to_tell": 1}}, "all methods": {"on_each_member's_sign": {"agree": 0, "disagree": 2}, "on_each_pair's_order": {"agree": 0, "disagree": 0, "too_close_to_tell": 1}}, "HSE06-D3(BJ) against r²SCAN+rVV10": {"on_each_member's_sign": {"agree": 2, "disagree": 0}, "on_each_pair's_order": {"agree": 0, "disagree": 0, "too_close_to_tell": 1}, "mean_difference": -0.115, "mean_absolute_difference_as_percent_of_the_mean_size": 21.7, "mean_absolute_difference_in_changes_between_members_as_percent_of_their_mean_size": 116.7}, "rev-vdW-DF2 against r²SCAN+rVV10": {"on_each_member's_sign": {"agree": 2, "disagree": 0}, "on_each_pair's_order": {"agree": 1, "disagree": 0}, "mean_difference": 0.03, "mean_absolute_difference_as_percent_of_the_mean_size": 5.7, "mean_absolute_difference_in_changes_between_members_as_percent_of_their_mean_size": 33.3}, "RPBE against r²SCAN+rVV10": {"on_each_member's_sign": {"agree": 0, "disagree": 2}, "on_each_pair's_order": {"agree": 1, "disagree": 0}, "mean_difference": 0.63, "mean_absolute_difference_as_percent_of_the_mean_size": 118.9, "mean_absolute_difference_in_changes_between_members_as_percent_of_their_mean_size": 66.7}}}]}